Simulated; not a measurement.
{"material": "amorphous Si₁₂Sb₁₀As₇Te₇₁", "family": "chalcogenide glasses", "design": {"Ge": 0, "As": 7, "Sb": 10, "Si": 12, "Ga": 0, "chalcogens": {"Te": 100}}, "nominal_atomic_percent": {"Si": 12, "Sb": 10, "As": 7, "Te": 71.0}, "method": "One small cell of this glass, which a learned potential quenched from the melt. r²SCAN-D3 in the DFT code relaxed the atoms without spin, in a cell whose volume the potential had set, and HSE06 was run on the result. A gap lies between a cell's highest filled and lowest empty levels at Γ. The gap without tail states leaves about four orbitals per hundred atoms out of each band. The formation energy is from the elements' crystals, with no correction. The quench is many orders of magnitude faster than any real melt's, and the glass has no hydrogen or pores, so a deposited film may be denser or lighter. This composition may crystallise or unmix when it is really melted. In tests r²SCAN-D3 lowered the potential's resting cells by 20 to 75 meV/atom, so the potential's structures are approximate. No glass with Sb and without Ge was compared with measurements. In such selenides this potential has given Sb four Se at 2.72 Å, where measured Ge–Ga–Sb–Se glasses have three at 2.58 Å, so this network may be its artefact.", "check_against_measurements": "None of these values has been checked against measurements.", "atoms_in_the_cell": {"As": 6, "Sb": 8, "Si": 10, "Te": 58}, "shows_crystalline_order": false, "formation_energy_ev_per_atom": 0.046, "r2scan_gap_ev": 0.379, "r2scan_gap_without_tail_states_ev": 1.059, "hse06_gap_ev": 0.643, "hse06_gap_without_tail_states_ev": 1.391, "relaxation": {"converged": true, "steps": 31, "energy_change_ev": -3.156, "largest_force_left_ev_per_angstrom": 0.036}, "structure_from_the_learned_potential": {"cubic_cell_side_angstrom": 14.233, "positions_angstrom": {"As": [[4.636, 3.712, 10.753], [14.036, 8.441, 1.93], [7.199, 12.199, 14.031], [9.075, 3.808, 6.097], [3.713, 0.657, 8.663], [6.865, 0.352, 0.555]], "Sb": [[12.363, 11.514, 6.975], [12.255, 3.374, 9.138], [9.473, 11.7, 3.175], [6.145, 13.241, 10.99], [0.063, 6.962, 8.293], [5.166, 4.722, 4.198], [9.506, 14.149, 7.611], [2.929, 7.869, 2.95]], "Si": [[4.366, 5.595, 12.241], [1.584, 2.941, 3.918], [8.574, 1.58, 13.562], [13.059, 6.493, 0.981], [6.857, 4.888, 0.468], [6.081, 7.228, 12.202], [12.014, 0.763, 12.032], [6.679, 9.268, 9.732], [1.319, 9.678, 6.366], [11.951, 9.519, 1.774]], "Te": [[2.194, 5.208, 4.831], [13.08, 3.953, 6.36], [11.882, 14.208, 6.137], [5.194, 12.788, 3.187], [9.112, 0.317, 3.161], [5.58, 7.48, 3.83], [8.44, 8.462, 6.543], [6.003, 4.612, 6.928], [11.153, 9.28, 9.674], [4.947, 9.423, 11.579], [4.854, 0.687, 13.128], [11.472, 5.755, 2.812], [10.185, 8.233, 3.05], [8.224, 11.205, 9.993], [11.664, 12.262, 9.667], [5.815, 9.158, 7.372], [10.551, 2.319, 0.755], [9.508, 0.261, 11.57], [1.317, 14.224, 13.705], [3.679, 4.542, 8.445], [13.378, 0.394, 9.925], [7.651, 0.855, 5.528], [11.11, 9.576, 13.599], [2.506, 10.341, 4.26], [3.618, 0.255, 6.064], [7.734, 3.772, 12.577], [9.237, 11.164, 6.265], [12.344, 11.676, 3.026], [13.4, 8.394, 5.955], [2.345, 2.604, 11.494], [6.564, 10.727, 1.971], [3.388, 1.838, 2.529], [9.479, 2.762, 8.544], [1.809, 13.801, 2.15], [0.729, 4.843, 0.708], [0.933, 11.87, 7.539], [11.115, 6.099, 9.241], [13.837, 8.922, 10.262], [6.331, 0.99, 8.984], [11.092, 2.706, 4.67], [10.673, 6.045, 6.452], [7.712, 3.98, 2.626], [0.778, 9.7, 14.085], [3.41, 9.58, 0.652], [7.705, 7.009, 10.295], [4.319, 4.737, 0.408], [0.689, 4.754, 10.798], [6.154, 12.543, 5.798], [7.387, 7.35, 0.132], [9.78, 12.334, 0.183], [3.748, 12.456, 9.683], [12.894, 13.424, 13.821], [12.03, 3.206, 12.709], [2.676, 8.104, 7.758], [2.224, 6.866, 11.816], [13.762, 3.0, 2.418], [1.099, 1.692, 6.064], [11.781, 6.805, 13.064]]}}, "structure_relaxed_by_dft": {"cubic_cell_side_angstrom": 14.233, "positions_angstrom": {"As": [[4.71, 3.855, 10.861], [14.082, 8.271, 1.846], [6.839, 12.696, 14.138], [9.223, 3.813, 6.556], [3.867, 0.849, 8.553], [6.389, 0.886, 0.494]], "Sb": [[12.924, 11.249, 7.343], [12.6, 3.212, 9.512], [9.045, 11.244, 3.243], [6.085, 13.297, 10.885], [0.127, 7.032, 7.867], [5.007, 4.486, 4.649], [9.669, 13.755, 7.684], [3.098, 7.259, 2.449]], "Si": [[4.281, 5.731, 12.291], [1.514, 3.019, 4.051], [8.266, 1.963, 13.605], [13.167, 6.293, 0.955], [7.081, 5.408, 0.175], [5.804, 7.54, 11.952], [11.826, 0.828, 12.437], [6.448, 9.505, 9.408], [1.64, 9.561, 5.816], [11.894, 9.206, 1.912]], "Te": [[2.247, 5.261, 4.992], [13.17, 3.696, 6.416], [12.101, 13.784, 6.27], [4.887, 13.086, 3.913], [9.038, 14.044, 3.095], [5.789, 6.982, 3.481], [8.384, 8.645, 6.651], [6.09, 5.195, 7.147], [11.352, 8.977, 9.965], [4.57, 9.609, 11.113], [4.442, 0.609, 12.919], [11.949, 5.457, 3.007], [10.137, 7.705, 2.844], [8.161, 11.189, 10.039], [11.437, 12.148, 9.938], [5.709, 9.602, 6.934], [9.861, 2.734, 1.182], [9.35, 0.4, 11.878], [0.987, 13.991, 13.845], [3.661, 4.798, 8.637], [13.255, 14.229, 10.496], [8.01, 0.719, 5.586], [11.498, 9.489, 13.617], [2.823, 9.846, 3.644], [4.018, 1.047, 5.944], [8.026, 4.203, 12.394], [9.869, 10.986, 6.3], [11.983, 11.389, 3.063], [13.527, 8.587, 5.554], [2.535, 2.638, 11.717], [5.847, 11.301, 1.883], [3.257, 1.982, 2.514], [9.718, 2.542, 8.825], [1.929, 13.797, 2.172], [0.804, 4.637, 0.58], [1.371, 11.965, 6.531], [11.201, 5.91, 9.62], [14.094, 9.017, 9.848], [6.408, 1.208, 9.012], [11.03, 2.605, 5.046], [10.638, 6.066, 6.908], [7.981, 4.455, 2.349], [0.305, 9.65, 13.908], [3.203, 8.823, 0.001], [7.322, 7.188, 9.941], [4.668, 4.728, 0.351], [0.994, 4.719, 10.246], [6.538, 12.368, 5.996], [7.261, 7.915, 14.003], [9.384, 12.242, 0.477], [3.809, 12.535, 9.388], [12.477, 13.709, 0.219], [12.331, 3.239, 12.487], [2.759, 8.027, 7.512], [1.943, 6.745, 12.418], [13.726, 2.957, 2.522], [1.164, 1.654, 6.147], [11.571, 6.689, 13.256]]}}, "run_times": ["a learned potential's quench at 0.5 K/ps in LAMMPS, 4 melts to a run, 4 runs (400 atoms): 3,727 to 5,617 s each on 4 vCPUs (AMD EPYC, Intel Xeon).", "a learned potential's quench of 6 small cells in LAMMPS (82 atoms): 229 s on 4 vCPUs (AMD EPYC).", "r²SCAN-D3 relaxation, 6 runs (80 to 83 atoms): 298 to 643 s each on 16 vCPUs (AMD EPYC, Intel Xeon).", "r²SCAN-D3 single point, 6 runs (80 to 83 atoms): 14 to 21 s each on 16 vCPUs (AMD EPYC, Intel Xeon).", "HSE06 single point, 6 runs (80 to 83 atoms): 29 to 51 s each on 16 vCPUs (AMD EPYC, Intel Xeon)."]}